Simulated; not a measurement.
{"material": "Lu2Ni12As7", "space_group": "P-6 (174)", "method": "Plane-wave PAW DFT in our DFT code, on a perfect, fully ordered crystal, which may really be disordered, or stable only at another pressure or temperature. The main method, r²SCAN, relaxed it at 0 K within its space group, and searched its primitive cell for a lower electronic or magnetic state. Its Fermi surface is in r²SCAN, PBEsol, LAK (the meta-GGA of Lebeda, Aschebrock and Kümmel), HSE06 and r²SCAN with spin–orbit coupling, all from that structure and any moments, with no further search. Spin–orbit coupling is left out unless it's named. The interpolated bands were cut into sheets at a row of energies, for a thermal mean at 295 K, and Chambers's formula was summed over the electrons' semiclassical orbits on them, without magnetic breakdown. Except in any section on phonons, the scattering isn't calculated. Every state is assumed to have either the same mean free path λ or the same relaxation time, whose size then cancels from the weak-field Hall coefficient. In r²SCAN with spin–orbit coupling the sheets are the program's coarser ones, since the run with the usual ones failed. The Hall tensors for assumed scattering in r²SCAN with spin–orbit coupling, at 295 K, and any bands' parts of them, come instead from further runs, in which our own code summed the weak-field limit of Chambers's formula over the sheets' triangles, with no orbits. Those sheets were cut at the usual accuracy.", "definitions": "The Hall tensor R is that of E = (R B) × J, and is negative for electrons. Its mean is a third of its trace. The Hall density is 1/|eR|, from that mean, and counts the carriers only for a single round pocket. ρλ is the resistivity times an equal path, and its mean is that of the mean conductivity. The Hall mobility is the size of the mean R over the mean resistivity, so in an anisotropic metal it mixes directions. It's left out where the anisotropy is extreme, or puts it above the mobility for every choice of axes. The ballistic conductance is per area of the named plane. x lies along a, y in the plane of a and b, and z at right angles to both.", "tests": "Our tests, as shares of a Hall tensor's largest component (or of 0.5e-10 m³/C, if that is more), for assumed scattering: in the main method, finer meshes and sheets moved about 4,000 metals' tensors at 0 K by a median 0.3%, about one in 100 by over 10%, and the worst by 56%. Our own sum over the triangles stands in for the orbits where the usual sheets failed, where ρλ differs over tenfold between directions, or where the tensors at 0 and 295 K lie very far apart. In PBEsol, VASP with BoltzTraP2 repeated 131 cells of up to 8 atoms within a median 2.5% for equal paths and 5% for equal times, though a tenth were over about 20% off, and the worst 73%. The finer settings moved the mean transverse magnetoresistance at 100 T nm by a median 0.3% of itself and up to 20%, where it's over 0.001%. HSE06's k-mesh is twice as coarse as the others', and neither it nor the phonons' meshes were tested.", "lab_check": "Our Hall coefficients missed their lab check, which was fixed beforehand for equal paths. In 15 nonmagnetic compounds at room temperature, two of them silicides and none an aluminide, the main method's differed from the measured ones by a median 59%, with one sign wrong, and 5 of 14 elements' signs were wrong too. For equal times the compounds' differed by 57%, with no sign wrong. With the phonons' own scattering they differed by 39%, with no sign wrong, in the 14 that gave a value. Most of the measurements are of films or were read off figures, and three doubtful ones were left out. Other studies of three of our worst misses, which we looked for only afterwards, differ from those used by up to tenfold and lie nearer to ours, so these figures may overstate our errors up to twofold.", "series": ["Crystals in P-6 with 1+3+3 As, 3+3+3+3 Ni and 1+1 X in the primitive cell: Hall coefficients"], "doubts": ["Some of these results are doubtful; see the notes after them."], "with_the_phonons'_scattering": "Its phonons weren't calculated, so its stability is unchecked too.", "Hall_coefficient_at_295_K_for_assumed_scattering_1e-10_m3_C": {"r²SCAN": {"equal_mean_free_paths": {"field along a": 5.08, "field along c": 16.2, "mean": 8.8}, "equal_relaxation_times": {"field along a": 3.35, "field along c": 12.5, "mean": 6.41}}, "PBEsol": {"equal_mean_free_paths": {"field along a": 4.73, "field along c": 16.3, "mean": 8.6}, "equal_relaxation_times": {"field along a": 4.05, "field along c": 13.6, "mean": 7.24}}, "LAK": {"equal_mean_free_paths": {"field along a": 5.11, "field along c": 17.8, "mean": 9.34}, "equal_relaxation_times": {"field along a": 3.52, "field along c": 15.0, "mean": 7.34}}, "HSE06": {"equal_mean_free_paths": {"field along a": 6.57, "field along c": 8.45, "mean": 7.2}, "equal_relaxation_times": {"field along a": 2.97, "field along c": 0.384, "mean": 2.11}}, "r²SCAN with spin–orbit coupling": {"equal_mean_free_paths": {"field along a": 4.88, "field along c": 17.1, "mean": 8.94}, "equal_relaxation_times": {"field along a": 3.41, "field along c": 12.9, "mean": 6.59}}}, "its_mean_for_equal_paths": {"sign": "All 5 methods with a value have it positive, though they share that assumption.", "range_across_methods_1e-10_m3_C": 2.14, "as_percent_of_their_mean_size": 25.0}, "from_that_mean": {"r²SCAN": {"sign": "as of holes", "Hall_density_1e22_per_cm3": 0.709, "Hall_density_per_atom": 0.0947, "Hall_mobility_for_each_nm_of_path_cm2_V_s": 3.23}, "PBEsol": {"sign": "as of holes", "Hall_density_1e22_per_cm3": 0.726, "Hall_density_per_atom": 0.0969, "Hall_mobility_for_each_nm_of_path_cm2_V_s": 3.1}, "LAK": {"sign": "as of holes", "Hall_density_1e22_per_cm3": 0.668, "Hall_density_per_atom": 0.0892, "Hall_mobility_for_each_nm_of_path_cm2_V_s": 3.42}, "HSE06": {"sign": "as of holes", "Hall_density_1e22_per_cm3": 0.867, "Hall_density_per_atom": 0.116, "Hall_mobility_for_each_nm_of_path_cm2_V_s": 2.85}, "r²SCAN with spin–orbit coupling": {"sign": "as of holes", "Hall_density_1e22_per_cm3": 0.698, "Hall_density_per_atom": 0.0932, "Hall_mobility_for_each_nm_of_path_cm2_V_s": 3.26}}, "by_band_in_r²SCAN_for_equal_paths": {"about": "The bands near the Fermi level, upwards in energy, but for those with next to no part. Two that a screw axis sticks together on a face of the zone count as one.", "bands": [{"percent_of_the_conductivity": 0.0, "part_of_the_mean_Hall_coefficient_1e-10_m3_C": 0.006}, {"percent_of_the_conductivity": 4.9, "part_of_the_mean_Hall_coefficient_1e-10_m3_C": 1.96}, {"percent_of_the_conductivity": 11.9, "part_of_the_mean_Hall_coefficient_1e-10_m3_C": 4.39}, {"percent_of_the_conductivity": 20.4, "part_of_the_mean_Hall_coefficient_1e-10_m3_C": -0.03}, {"percent_of_the_conductivity": 24.2, "part_of_the_mean_Hall_coefficient_1e-10_m3_C": 1.77}, {"percent_of_the_conductivity": 37.3, "part_of_the_mean_Hall_coefficient_1e-10_m3_C": 1.8}, {"percent_of_the_conductivity": 1.3, "part_of_the_mean_Hall_coefficient_1e-10_m3_C": -1.1}, {"percent_of_the_conductivity": 0.0, "part_of_the_mean_Hall_coefficient_1e-10_m3_C": -0.005}]}, "magnetoresistance": {"about": "The rise of the resistivity in a field, in % and to no finer than 0.001, for equal paths. It depends only on the field times the path. A mean is over fields and currents along x, y and z. These values have no lab check.", "transverse_mean": {"r²SCAN": {"100 T nm": 2.6, "1000 T nm": 83.0}, "PBEsol": {"100 T nm": 2.8, "1000 T nm": 87.0}, "LAK": {"100 T nm": 2.4, "1000 T nm": 80.0}, "HSE06": {"100 T nm": 1.7, "1000 T nm": 61.0}, "r²SCAN with spin–orbit coupling": {"100 T nm": 2.6, "1000 T nm": 83.0}}, "longitudinal_mean": {"r²SCAN": {"100 T nm": 1.3, "1000 T nm": 23.0}, "PBEsol": {"100 T nm": 1.3, "1000 T nm": 24.0}, "LAK": {"100 T nm": 1.1, "1000 T nm": 21.0}, "HSE06": {"100 T nm": 0.89, "1000 T nm": 19.0}, "r²SCAN with spin–orbit coupling": {"100 T nm": 1.3, "1000 T nm": 25.0}}, "in_r²SCAN_at_100_T_nm": {"field along x": {"current along x": 1.8, "current along y": 4.7, "current along z": 1.4}, "field along y": {"current along x": 4.7, "current along y": 1.8, "current along z": 1.4}, "field along z": {"current along x": 1.8, "current along y": 1.8, "current along z": 0.23}}}, "Fermi_surface": {"r²SCAN": {"rho_lambda_1e-16_ohm_m2": {"along a": 50.9, "along c": 14.1, "mean": 27.2}, "mean_speed_1e5_m_s": 2.14, "ballistic_conductance_1e15_S_m2": {"(0001)": 0.41, "(10-10)": 0.179, "(11-20)": 0.18, "(10-11)": 0.384}}, "PBEsol": {"rho_lambda_1e-16_ohm_m2": {"along a": 52.2, "along c": 14.3, "mean": 27.7}, "mean_speed_1e5_m_s": 1.99, "ballistic_conductance_1e15_S_m2": {"(0001)": 0.406, "(10-10)": 0.176, "(11-20)": 0.177, "(10-11)": 0.379}}, "LAK": {"rho_lambda_1e-16_ohm_m2": {"along a": 52.6, "along c": 13.9, "mean": 27.3}, "mean_speed_1e5_m_s": 2.22, "ballistic_conductance_1e15_S_m2": {"(0001)": 0.414, "(10-10)": 0.175, "(11-20)": 0.177, "(10-11)": 0.387}}, "HSE06": {"rho_lambda_1e-16_ohm_m2": {"along a": 45.0, "along c": 13.5, "mean": 25.3}, "mean_speed_1e5_m_s": 3.6, "ballistic_conductance_1e15_S_m2": {"(0001)": 0.428, "(10-10)": 0.195, "(11-20)": 0.197, "(10-11)": 0.406}}, "r²SCAN with spin–orbit coupling": {"rho_lambda_1e-16_ohm_m2": {"along a": 51.5, "along c": 14.2, "mean": 27.4}, "mean_speed_1e5_m_s": 2.11, "ballistic_conductance_1e15_S_m2": {"(0001)": 0.408, "(10-10)": 0.177, "(11-20)": 0.178, "(10-11)": 0.382}}}, "at_0_K": {"Hall_coefficient_1e-10_m3_C": {"r²SCAN": {"equal_mean_free_paths": {"field along a": 9.03, "field along c": 29.9, "mean": 16.0}, "equal_relaxation_times": {"field along a": 2.74, "field along c": 13.8, "mean": 6.42}}}, "largest_change_of_a_component_with_finer_meshes_and_sheets_in_r²SCAN": {"equal_mean_free_paths": {"1e-10_m3_C": 0.17, "percent_of_the_largest_component": 0.6}, "equal_relaxation_times": {"1e-10_m3_C": 0.099, "percent_of_the_largest_component": 0.7}}}, "copper_calculated_likewise": {"Hall_coefficient_at_295_K_1e-10_m3_C": {"with_the_phonons'_scattering": {"r²SCAN": -0.399, "PBEsol": -0.389, "RPBE": -0.477}, "equal_mean_free_paths": {"r²SCAN": -0.357, "PBEsol": -0.358, "LAK": -0.35, "HSE06": -0.375}, "equal_relaxation_times": {"r²SCAN": -0.452, "PBEsol": -0.453, "LAK": -0.444, "HSE06": -0.472}}, "transverse_magnetoresistance_at_100_T_nm_percent": {"r²SCAN": 0.027, "PBEsol": 0.027, "LAK": 0.027, "HSE06": 0.028}}, "structure_in_r²SCAN": {"conventional_cell": {"lengths_A": [9.275, 9.275, 3.7613], "angles_deg": [90.0, 90.0, 120.0]}, "primitive_vectors_A": [[9.275, 0.0, 0.0], [-4.6375, 8.0324, 0.0], [0.0, 0.0, 3.7613]], "fractional_sites": [["Lu", 0.0, 0.0, 0.0], ["Lu", 0.3333, 0.6667, 0.5], ["Ni", 0.1049, 0.3919, 0.0], ["Ni", 0.6081, 0.7129, 0.0], ["Ni", 0.2871, 0.8951, 0.0], ["Ni", 0.3867, 0.2061, 0.0], ["Ni", 0.7939, 0.1805, 0.0], ["Ni", 0.8195, 0.6133, 0.0], ["Ni", 0.0447, 0.7611, 0.5], ["Ni", 0.2389, 0.2836, 0.5], ["Ni", 0.7164, 0.9553, 0.5], ["Ni", 0.5499, 0.1213, 0.5], ["Ni", 0.8787, 0.4286, 0.5], ["Ni", 0.5714, 0.4501, 0.5], ["As", 0.6667, 0.3333, 0.0], ["As", 0.0732, 0.6214, 0.0], ["As", 0.3786, 0.4518, 0.0], ["As", 0.5482, 0.9268, 0.0], ["As", 0.2576, 0.0363, 0.5], ["As", 0.9637, 0.2213, 0.5], ["As", 0.7787, 0.7424, 0.5]]}, "notes_on_the_results": {"doubts": ["In HSE06 the program warned of a possible lower state, with a gap or unpaired spins, though true metals can get that warning too. None was searched for.", "In r²SCAN its ρλ differs 3.6-fold between directions, so a polycrystal's Hall coefficient can lie far from this mean."]}, "run_times": ["r²SCAN relaxation of the crystal, with a search for lower electronic states, in our DFT code (21 atoms): 372 s on 32 vCPUs (AMD EPYC).", "r²SCAN Fermi sheets at 295 K, with their orbits in a magnetic field, in our DFT code (21 atoms): 719 s on 16 vCPUs (Intel Xeon).", "r²SCAN Fermi sheets at 0 K, with their orbits in a magnetic field, in our DFT code, 2 runs (21 atoms): 94 to 348 s each on 16 vCPUs (Intel Xeon).", "PBEsol Fermi sheets at 295 K, with their orbits in a magnetic field, in our DFT code (21 atoms): 202 s on 16 vCPUs (Intel Xeon).", "LAK Fermi sheets at 295 K, with their orbits in a magnetic field, in our DFT code (21 atoms): 186 s on 16 vCPUs (AMD EPYC).", "HSE06 Fermi sheets at 295 K, with their orbits in a magnetic field, in our DFT code (21 atoms): 1,069 s on 16 vCPUs (Intel Xeon).", "r²SCAN with spin–orbit coupling Fermi sheets at 295 K, with their orbits in a magnetic field, in our DFT code, in which at least one calculation stopped for want of memory: 701 s on 16 vCPUs (AMD EPYC).", "r²SCAN with spin–orbit coupling Fermi sheets at 295 K, with their orbits in a magnetic field, in our DFT code (21 atoms): 226 s on 16 vCPUs (AMD EPYC).", "r²SCAN with spin–orbit coupling Fermi sheets at 295 K, for the sum over their triangles, in our DFT code, in which at least one calculation stopped for want of memory (21 atoms): 836 s on 16 vCPUs (Intel Xeon).", "r²SCAN with spin–orbit coupling Fermi sheets at 295 K, for the sum over their triangles, in our DFT code (21 atoms): 3,342 s on 32 vCPUs (Intel Xeon)."]}